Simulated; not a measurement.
{"formula": "BaAgAs", "space_group": "P6_3/mmc", "property": "doping limits", "method": {"name": "r²SCAN+rVV10 supercells of the charged native defects, at one k-point, corrected for their size, and set against HSE06's band edges", "program": "VASP 6.6.1, with our DFT code for the band edges and the permittivity, and pydefect 0.10.1 for the correction", "known_error": "Where two crystals' limits differed by 0.75 eV or more, the one with the lower value had reached the higher measured carrier density in 26 of 26 p-type pairs, mostly against three oxides, and 36 of 47 n-type ones, and in wide gaps the limits can be too hopeful by 0.7 eV or more."}, "notes": ["A limit is the Fermi level at which the first of these native defects costs nothing, and says nothing of whether a dopant dissolves or is shallow."], "caution": "The crystal's structure or ground state is in some doubt; see the notes after the results.", "structure": {"cell": {"a": 4.607, "c": 8.91}, "sites": [["Ba", "2a", 0, 0, 0], ["Ag", "2c", "1/3", "2/3", 0.25], ["As", "2d", "1/3", "2/3", 0.75]], "relaxed_in": "r²SCAN+rVV10", "starting_structure": "a measured one from the Crystallography Open Database"}, "values": {"host_band_gap_eV": 0.69, "p_type_limit_above_valence_band_eV": -1.53, "n_type_limit_below_conduction_band_eV": 0.33, "growth_for_these_limits": "the best for each doping"}, "ground_state": {"method": "r²SCAN+rVV10", "program": "our DFT code", "energy_above_hull_meV_per_atom": 0, "magnetic_order": "none"}, "notes_on_the_results": {"notes": ["The limits are from vacancies of Ba, Ag and As; interstitial Ba, Ag and As; the antisites As on Ba, As on Ag, Ba on As, Ba on Ag, Ag on As and Ag on Ba. Net charges are in brackets, with any spin. With its electrons paired, each is taken at its usual charges, or, if it has none, at growing charges of both signs, up to one that is too great for it, and beyond 4 only as far as its ions' full charges lead. Unpaired electrons are tried where one of those states has a level for them. A listed state needn't be the defect's stable one anywhere in the gap, and at a high charge may include carriers that the host traps beside it. The supercell has 48 atoms, and its images lie 12.0 Å apart. There, at one mean-value k-point, away from Γ, VASP relaxed 89 defect structures with PBEsol, and then, with r²SCAN+rVV10, each defect's best at each charge that it held. A relaxation stops, often at its first step in the second functional, once it is predicted to gain under 4 meV more in the first or 8 meV in the second, and that gain is counted. One that runs out of steps may have up to 50 meV left. The size correction (after Kumagai and Oba) uses a static permittivity of 20 to 22 by axis, from our DFT code's perturbation theory with r²SCAN. That functional gives this crystal a direct gap of only 0.41 eV, so the permittivity is a rough one, from a coarse k-mesh that avoids the points of high symmetry.", "Aligned by the mean electrostatic potential, HSE06's valence-band top lies 0.20 eV below r²SCAN+rVV10's, and its conduction-band bottom 0.19 eV above r²SCAN+rVV10's, whose gap is 0.30 eV with the supercell's settings. The chemical potentials are bounded by the crystal's competing phases, calculated in our DFT code with r²SCAN+rVV10 at 0 K. Any lower form of its own formula is ignored.", "p-type limit: −1.53 eV, counted from the valence-band top into the gap, and so inside the band. Only with the Fermi level there would the As vacancy (3+) cost nothing. This is in the growth that favours p-type doping most, with chemical potentials, counted from the elements at 0 K, of −2.68 eV for Ba, 0.00 eV for Ag and −0.17 eV for As, in equilibrium with elemental Ag and solid BaAs₃ from the Materials Project.", "In that growth, with the Fermi level at the valence-band top, the formation energies, in the order in which the donors would pin it, are 4.59 eV for the As vacancy (3+), 3.23 eV for Ag on As (2+), 3.77 eV for the As vacancy (2+, spin 1/2), 10.10 eV for Ba on As (5+), 2.02 eV for interstitial Ag (+), 8.65 eV for Ba on As (4+, spin 1/2), 7.99 eV for Ba on As (3+), 2.68 eV for Ag on As (+, spin 1/2), 5.36 eV for interstitial Ba (2+), 2.72 eV for As on Ba (+), 3.24 eV for the As vacancy (+), 3.34 eV for Ba on Ag (+), 3.47 eV for interstitial As (+), 7.85 eV for Ba on As (2+, spin 1/2), 5.81 eV for interstitial Ba (+, spin 1/2) and 7.96 eV for Ba on As (+). Where a defect costs more at a greater charge, by these energies it never takes that charge with the Fermi level in the gap. Around the As vacancy (3+), its 3 nearest Ag (at first 2.66 Å away) move about 0.35 Å outwards.", "n-type limit: 0.33 eV, counted from the conduction-band bottom into the gap. With the Fermi level there, the Ag vacancy (−) costs nothing. This is in the same growth.", "In that growth, with the Fermi level at the conduction-band bottom, the formation energies, in the order in which the acceptors would pin it, are −0.33 eV for the Ag vacancy (−), 0.00 eV for As on Ba (3−), 0.02 eV for the Ba vacancy (2−), 0.43 eV for As on Ba (2−, spin 1/2), 0.46 eV for Ag on Ba (−), 1.61 eV for interstitial As (3−), 1.24 eV for interstitial As (2−, spin 1/2), 0.95 eV for interstitial As (−), 3.93 eV for Ag on As (3−, spin 1/2), 3.08 eV for Ag on As (2−), 1.55 eV for As on Ba (−), 4.76 eV for the As vacancy (3−), 4.27 eV for the As vacancy (2−, spin 1/2), 2.86 eV for Ag on As (−, spin 1/2), 10.00 eV for Ba on As (3−), 3.96 eV for the As vacancy (−), 9.30 eV for Ba on As (2−, spin 1/2) and 8.64 eV for Ba on As (−). Where a defect costs more at a greater charge, by these energies it never takes that charge with the Fermi level in the gap. Around the Ag vacancy (−), its 3 nearest As (at first 2.66 Å away) move about 0.05 Å outwards.", "Interstitial As (3+), interstitial As (2+), As on Ba (3+), As on Ba (2+), As on Ag (4+), As on Ag (2+), As on Ag (3+), As on Ag (+), Ag on As (4+) and Ag on As (3+) are left out, since each doesn't hold that charge here, and takes electrons from the valence band or from distant atoms. As on Ba (5−), As on Ba (4−) and Ag on As (4−) are left out, since each doesn't hold that charge here, and gives electrons to the conduction band or to distant atoms. Whether a defect holds a charge was tested only in PBEsol or r²SCAN, so a state that is left out might be held with the Fermi level between r²SCAN's band edge and HSE06's. The p-type limit lies beyond r²SCAN's own band edge, so such a state could pin the Fermi level sooner. A hole or an electron in a wide orbital that is made of a band's own states is taken to move with that band's edge from r²SCAN to HSE06. The formation energies above include that change, which is 0.41 eV for the As vacancy (3+), 0.20 eV for the As vacancy (2+, spin 1/2), 0.41 eV for interstitial As (+), 0.19 eV for interstitial Ba (+, spin 1/2), 0.41 eV for As on Ba (+), 0.81 eV for Ba on As (5+), 0.20 eV for Ba on As (4+, spin 1/2), 0.41 eV for Ag on As (2+), 0.75 eV for the As vacancy (3−), 0.37 eV for the As vacancy (−), 0.56 eV for the As vacancy (2−, spin 1/2), 0.37 eV for interstitial As (3−), 0.19 eV for interstitial As (2−, spin 1/2), 0.41 eV for As on Ba (−), 0.37 eV for Ba on As (−), 1.12 eV for Ba on As (3−), 0.75 eV for Ba on As (2−, spin 1/2), 0.37 eV for Ag on As (2−), 0.19 eV for Ag on As (−, spin 1/2) and 0.94 eV for Ag on As (3−, spin 1/2). Far inside a band, a charge state that wasn't calculated can form first. So may one that the defect doesn't hold at the band's edge. Such a limit can therefore be too hopeful, by up to about 1 eV.", "The remaining notes are on the crystal's structure and ground state.", "In r²SCAN+rVV10, a gap as narrow as this crystal's is often half the real one, or less."]}, "run_times": {"this_property": ["Our DFT code, r²SCAN single point, 2 runs (6 atoms): 6 s (75 k-points) and 8 s (320 k-points) on 4 vCPUs (AMD EPYC).", "Our DFT code, r²SCAN single point with band energies, 2 runs (6 atoms, 196 k-points): 8 s (bands at 3 k-points) and 19 s (bands at 76 k-points) on 4 vCPUs (AMD EPYC).", "Our DFT code, HSE06 single point (6 atoms, 108 k-points): 23 s on 16 vCPUs (Intel Xeon).", "Our DFT code, r²SCAN single point with band energies (6 atoms, 196 k-points, bands at 4 k-points): 10 s on 4 vCPUs (Intel Xeon).", "Our DFT code, r²SCAN DFPT permittivity and Born charges with their ground state (6 atoms, 75 k-points): 5.0 min on 4 vCPUs (Intel Xeon).", "Our DFT code, r²SCAN DFPT Γ-point phonons with their ground state (6 atoms, 75 k-points): 16 min on 4 vCPUs (Intel Xeon).", "pydefect, finite-size charge corrections, 129 runs: 2 to 3 s each on 4 vCPUs, summing to 4.7 min.", "Its runs, timed or not, include those on the perfect crystal, and any on an element, but not those behind its hull of competing phases."]}}